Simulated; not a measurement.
{"title": "HF replacing CF₃ on (*N)₂(*NH)Si(CF₃), with H₂O as the proton's relay, on β-Si₃N₄(0001) with 6.0 NH₂ and 6.0 NH per nm²", "sort": "exchange of an end group", "process": "chemical etching, by neutral molecules or atoms in a vacuum, with no ions, light or solvent", "equation": "(*N)₂(*NH)Si(CF₃) + HF(g) + H₂O(g) → (*N)₂(*NH)SiF + CHF₃(g) + H₂O(g)", "notation": "A star marks an atom that is bound to the rest of the solid, a dot a dangling bond, and (g) one molecule or atom in the gas.", "surface": "β-Si₃N₄(0001) with 6.0 NH₂ and 6.0 NH per nm². On the reacting Si atom, CF₃ took the place of NH₂.", "molecules": ["HF, hydrogen fluoride", "H₂O, water"], "series": [{"series": "A molecule breaks one of a surface atom's bonds (the etchant: HF; the surface: β-Si₃N₄(0001) with 6.0 NH₂ and 6.0 NH per nm²; the site: 1; the bond: to CF₃; the atom's end groups: (CF₃); the atom's bonds to the solid: 3)", "what_changes": "the proton's relay", "here": "H₂O"}, {"series": "A molecule breaks one of a surface atom's bonds (the etchant: HF; the proton's relay: H₂O; the surface: β-Si₃N₄(0001) with 6.0 NH₂ and 6.0 NH per nm²; the site: 1; the atom's bonds to the solid: 3; the kind of bond: an end group's)", "what_changes": "the atom's end groups", "here": "(CF₃), bond to CF₃"}, {"series": "A molecule breaks one of a surface atom's bonds (the etchant: HF; the proton's relay: H₂O; the atom's end groups: (CF₃); the atom's bonds to the solid: 3; the kind of bond: an end group's)", "what_changes": "the surface and its site", "here": "β-Si₃N₄(0001) with 6.0 NH₂ and 6.0 NH per nm²; site 1; (*N)₂(*NH)Si(CF₃); bond to CF₃"}], "method": {"slab": "The slab was cut from the bulk crystal, with five atomic planes. Its lowest layers are held at the bulk's places, and their cut bonds are capped with H. Its top was annealed with the learned potential PET-MAD-S 1.6, and r²SCAN+rVV10 then chose among several forms. For this record DFT relaxed all but the 60 held atoms of the slab's 160 (Si₄₅CH₄₃N₆₈F₃), in a periodic cell of 13.16 by 13.16 Å at 120° (1.50 nm²) that is 25 Å high. The cell's sides and the held atoms' places were set beforehand, with our DFT code, another plane-wave PAW code.", "dft": "Plane-wave PAW DFT in VASP 6.6.1, with a cutoff of 500 eV, the Γ point alone, Gaussian smearing of 0.01 eV and a dipole correction. Each gas is one molecule in a box, at the same cutoff. The PAW datasets are VASP's C_GW_new, F_GW_new, H_GW, N_GW_new, O_GW_new and Si, whose projectors are applied in real space on slabs. Structures were converged on r²SCAN+rVV10's own forces, to 0.03 eV/Å unless a doubt says otherwise, by our optimiser, in which a learned potential only chooses the next point. Each energy is then a single point from a fresh start, with its total moment held at a whole number. Where a closed shell on a slab had orbitals that polarise easily, or a narrow gap, a start with opposed moments was tried too, and a triplet if that won, if the gap was narrow or, in r²SCAN+rVV10, if one atom had filled and empty levels close together. A molecule with a small gap was tried at other total moments. Other methods began from r²SCAN+rVV10's moments, and on a slab kept an open shell's total. The lowest state is given, and that search can miss a lower one. The values in HSE06-D3(BJ), rev-vdW-DF2 and RPBE are such single points on r²SCAN+rVV10's structures, and not those methods' own minima or saddles. RPBE has no dispersion term, so can put a state that dispersion binds, as it does a large adsorbed molecule, far too high. Short launches in RPBE start each run, seed its spins, and print the charges of r²SCAN+rVV10's orbitals, which they then hold still. Their energies and forces, of which VASP can warn, aren't used. HSE06's exact exchange is on VASP's coarser grid (PRECFOCK = Fast), which by an estimate puts about 1% of such cases off by 0.02 to 0.05 eV, or over 10% of a small value.", "search": "Paths were searched with the potential PET-MAD (PET-MAD-S 1.6, learned from r²SCAN without spin), with D3(BJ) added. From 1 choice of reacting atoms it relaxed 432 poses with the bonds half made, tried to climb from 50 of them to saddles, and drove the bonds from 30 other starts, and found 4 paths, repeats included. 2 of the lowest paths were then tried in DFT. The record gives one that runs downhill from the gas if there is one, and otherwise the lowest, preferring those without side reactions. Each saddle has a negative curvature in DFT, and was followed down on both sides. A lower path, or another reaction altogether, may exist. Any barrier between the gas and the path's start wasn't searched for in DFT. Beside those counts, a second search from 40 new starts, with another learned potential, offered DFT no further path. The lowest product was also sought by a second search, from new starts. Adsorbed forms were then sought again, by 350 relaxations on PET-MAD, this time also keeping those in which a proton passes to a base. Some began on the nearby NH₂ groups, which was only tried for hydrogen halides. DFT relaxed 3 of the new forms, which gave the adsorbed complex.", "clusters": "A value “on a cluster” is the slab's in HSE06-D3(BJ), plus the named method's less HSE06-D3(BJ)'s on CH14F4N4OSi2, which is cut from each structure around the reacting atoms, with H on its 8 cut bonds. A gas is its own cluster. Those runs are PySCF's, all-electron and scalar-relativistic (X2C), with density fitting and no counterpoise correction. The functionals are in x2c-TZVPPall with added diffuse functions, and the VV10 and rVV10 terms are evaluated on densities that were converged without them. Whatever the cluster leaves out, such as most of a molecule's binding by dispersion, stays the hybrid's. As a test of the cut, the change from r²SCAN+rVV10 to HSE06-D3(BJ) in the barrier differs by 0.05 eV between cluster and slab, or 1% of that value. In six steps of deposition, ωB97M-V's values on a cluster lay a mean 0.07 eV (6%) from its values on the whole slab in our DFT code, mostly binding more, and 0.19 eV (25%) for one adsorption.", "zero_point_terms": "They are harmonic, from the vibrations of 14 atoms at and around the reacting bonds, with all the others held. DFT's are from central differences of 0.03 Å, which soften the turning of an X–H, so that a free H₂'s or HF's reads up to about 200i cm⁻¹. "}, "known_errors": ["Where 17 saddles from the same search were set against experiments, mostly for small molecules on silicon and metals, r²SCAN+rVV10's energy from the gas was off by 0.38 eV on average (70% of their mean size), and too low in 16. Against seven measured activation energies of eliminations from silanes, halodisilanes and germanes in the gas, r²SCAN+rVV10 with zero-point terms was off by 0.18 eV on average (8%), and missed our mark on the changes between like reactions (0.28 eV off, or about 100% of their mean size). On those molecules ωB97M-V (7%) and CCSD(T) (5%) met our marks. The highest step of one atom's removal didn't predict the measured activation energies of eight whole etches of Si and SiO₂, and missed our mark. Three of those, all by halogens or their atoms, had a stage for which no path to a stable product was found, and the other five were off by 0.8 eV on average (about 80%). These checks, and any counts of repeated searches, are from calculations in our DFT code, another code. The quickest 26 of 28 steps that were searched afresh in both codes had the same sort of outcome, though in one a search found only a part of the path. Their r²SCAN+rVV10 barriers and other energies differed by a mean 0.018 eV (under 2%), and by at most 0.05 eV but for two reaction energies (0.13 and 0.28 eV), whose searches probably found different products. The other 2 weren't compared.", "In a random 44 steps with a whole barrier, a harder search from another seed moved that by a mean 0.04 eV (3%), and lowered no highest saddle by over 0.05 eV, but in two it found only a barrier 0.3 or 0.5 eV (5 or 48%) higher. Of eight with a partial or stray path, it lowered one by 1.05 eV (75% of those barriers' mean). Of 11 with no barrier, it gave a saddle in one. ", "Energies are electronic ones, extrapolated to no smearing, with no zero-point, thermal or entropy terms and no spin–orbit coupling. They hold for this slab and coverage, and the slab's size wasn't varied for this case.", "A lower adsorbed form may still lie nearby. "], "doubts": ["The crystal's own narrow channels run straight through the slab, to its held back.", "Some of these results are doubtful; see the notes after them."], "reacting_bonds": {"mechanism_searched": "The reacting Si atom gains F, and the C atom from which it parts gains H. The proton goes by way of H₂O, which takes it and gives up one of its own.", "site_and_mechanism": "by a relay", "bonds_to_form": ["Si85–F161", "O163–H162", "C157–H164"], "bonds_to_break": ["F161–H162", "O163–H164", "Si85–C157"]}, "outcome": "One saddle was found on the path.", "values": [{"quantity": "barrier", "definition": "The energy of the saddle less that of the adsorbed complex. The path itself starts 0.66 eV above the latter, and no barrier between those two was calculated.", "eV": {"r²SCAN+rVV10": 3.07, "HSE06-D3(BJ)": 3.16, "rev-vdW-DF2": 2.91, "RPBE": 2.62, "ωB97M-V on a cluster": 3.21}, "agreement": "The slab's 3 methods with dispersion span 0.25 eV, or 8% of r²SCAN+rVV10's value.", "zero_point_term_to_add_eV": {"r²SCAN+rVV10": -0.18}}, {"quantity": "saddle's energy from the gas", "definition": "The energy of the saddle less that of the reactants apart. It's negative where the saddle lies below the gas's level.", "eV": {"r²SCAN+rVV10": 1.59, "HSE06-D3(BJ)": 1.82, "rev-vdW-DF2": 1.51, "RPBE": 1.89, "ωB97M-V on a cluster": 1.96}, "agreement": "The slab's 3 methods with dispersion agree on the sign, and span 0.31 eV, or 19% of r²SCAN+rVV10's value. RPBE, without dispersion, has the same sign as r²SCAN+rVV10.", "zero_point_term_to_add_eV": {"r²SCAN+rVV10": 0.04}}, {"quantity": "reverse barrier", "definition": "The energy of the saddle less that of the path's end.", "eV": {"r²SCAN+rVV10": 4.13, "HSE06-D3(BJ)": 4.24, "rev-vdW-DF2": 3.8, "RPBE": 3.9, "ωB97M-V on a cluster": 4.41}, "agreement": "The slab's 3 methods with dispersion span 0.44 eV, or 11% of r²SCAN+rVV10's value.", "zero_point_term_to_add_eV": {"r²SCAN+rVV10": -0.21}}, {"quantity": "adsorption energy", "definition": "The energy of the adsorbed complex less that of the reactants apart. It's negative where the gas binds, and includes a proton's move to a base. Only places near the reacting sites were searched.", "eV": {"r²SCAN+rVV10": -1.48, "HSE06-D3(BJ)": -1.34, "rev-vdW-DF2": -1.4, "RPBE": -0.73, "ωB97M-V on a cluster": -1.25}, "agreement": "The slab's 3 methods with dispersion agree on the sign, and span 0.14 eV, or 9% of r²SCAN+rVV10's value. RPBE, without dispersion, has the same sign as r²SCAN+rVV10.", "zero_point_term_to_add_eV": {"r²SCAN+rVV10": 0.22}}, {"quantity": "reaction energy", "definition": "The energy of the products apart less that of the reactants apart. It's negative where the step releases energy. The surface after was relaxed from this path's end, and may not be in its lowest form.", "eV": {"r²SCAN+rVV10": -1.75, "HSE06-D3(BJ)": -1.77, "rev-vdW-DF2": -1.65, "RPBE": -2.05, "ωB97M-V on a cluster": -1.78}, "agreement": "The slab's 3 methods with dispersion agree on the sign, and span 0.12 eV, or 7% of r²SCAN+rVV10's value. RPBE, without dispersion, has the same sign as r²SCAN+rVV10.", "zero_point_term_to_add_eV": {"r²SCAN+rVV10": 0.13}}, {"quantity": "reaction energy before anything leaves", "definition": "The energy of the path's end less that of the reactants apart.", "eV": {"r²SCAN+rVV10": -2.54, "HSE06-D3(BJ)": -2.42, "rev-vdW-DF2": -2.29, "RPBE": -2.02, "ωB97M-V on a cluster": -2.45}, "agreement": "The slab's 3 methods with dispersion agree on the sign, and span 0.25 eV, or 10% of r²SCAN+rVV10's value. RPBE, without dispersion, has the same sign as r²SCAN+rVV10.", "zero_point_term_to_add_eV": {"r²SCAN+rVV10": 0.25}}, {"quantity": "desorption energy of what leaves", "definition": "The energy of the products apart less that of the path's end. It includes the surface's relaxation afterwards, and no barrier to it was searched for.", "eV": {"r²SCAN+rVV10": 0.79, "HSE06-D3(BJ)": 0.65, "rev-vdW-DF2": 0.64, "RPBE": -0.03, "ωB97M-V on a cluster": 0.68}, "agreement": "The slab's 3 methods with dispersion agree on the sign, and span 0.15 eV, or 19% of r²SCAN+rVV10's value.", "zero_point_term_to_add_eV": {"r²SCAN+rVV10": -0.12}}], "rate_constants": {"about": "log₁₀ of rates in s⁻¹ over one saddle at one site, by harmonic transition-state theory. Each takes its method's energies, and r²SCAN+rVV10's quantum vibrations of the atoms that the zero-point terms cover, with those under 50 cm⁻¹ raised to that. The spread is that of the methods with dispersion. It isn't the whole error, since tunnelling, other paths, anharmonic motion and the other atoms' entropy are left out. None is given where a barrier is too low for the theory, or from a molecule that the method binds by under 3kT. They haven't been checked against measurements, and aren't rates of growth or etching.", "tables": [{"of": "From the adsorbed complex over the saddle. The molecule can desorb instead, so this doesn't rank gases by how readily they react. ", "rates": [{"celsius": 25, "log10_per_second": {"r²SCAN+rVV10": -35.1, "HSE06-D3(BJ)": -36.6, "rev-vdW-DF2": -32.4, "RPBE": -27.4, "ωB97M-V on a cluster": -37.5}, "spread_in_decades": 5.1}, {"celsius": 250, "log10_per_second": {"r²SCAN+rVV10": -13.7, "HSE06-D3(BJ)": -14.6, "rev-vdW-DF2": -12.2, "RPBE": -9.4, "ωB97M-V on a cluster": -15.1}, "spread_in_decades": 2.9}, {"celsius": 600, "log10_per_second": {"r²SCAN+rVV10": -2.3, "HSE06-D3(BJ)": -2.9, "rev-vdW-DF2": -1.4, "RPBE": 0.3, "ωB97M-V on a cluster": -3.2}, "spread_in_decades": 1.8}]}, {"of": "Backwards from the path's end over the saddle. The molecule can desorb instead, so this doesn't rank gases by how readily they react.", "rates": [{"celsius": 25, "log10_per_second": {"r²SCAN+rVV10": -53.6, "HSE06-D3(BJ)": -55.4, "rev-vdW-DF2": -48.0, "RPBE": null, "ωB97M-V on a cluster": -58.3}, "spread_in_decades": 10.3}, {"celsius": 250, "log10_per_second": {"r²SCAN+rVV10": -24.9, "HSE06-D3(BJ)": -25.9, "rev-vdW-DF2": -21.7, "RPBE": null, "ωB97M-V on a cluster": -27.6}, "spread_in_decades": 5.9}, {"celsius": 600, "log10_per_second": {"r²SCAN+rVV10": -9.5, "HSE06-D3(BJ)": -10.2, "rev-vdW-DF2": -7.6, "RPBE": null, "ωB97M-V on a cluster": -11.2}, "spread_in_decades": 3.6}]}]}, "notes": ["In the adsorbed complex a proton is already shared or has passed to a base, and no other bond has changed. That is the lowest state found before the highest saddle.", "A separate search over sites and conformers found no product of this equation alone that lies more than 0.05 eV below this path's."], "states": {"about": "All of these are r²SCAN+rVV10's, unless a key names another method. An atom's number is its place in the cell, and a bonded neighbour is any atom within about 1.3 times the sum of the covalent radii, which at a saddle can be a mere contact. Energies count from the surface before the step, with any arriving gas far away. An imaginary wavenumber is from DFT's curvature along a direction that the optimiser's model gave, so its size is roughly a lower limit. Stiff vibrations are the harmonic ones above 1300 cm⁻¹, of the atoms around the reacting bonds alone. A slab's gap and edges are those of the whole thin slab at its k-points, surface states and underside included, so they aren't the material's own. Where a molecule has no bound empty level, its LUMO is a state of its box. The dipole is the whole cell's, and is positive where its positive end is on top. Bader's charges are from VASP's smooth valence density, in basins that critic2 found, and in tests lay up to 0.23 e from those of our DFT code (about 6% of Si's, and 10% of H's). ", "in_order": [{"state": "the surface before the step", "is": "a minimum", "lengths_Å": {"Si85–C157": 1.97}, "stiff_vibrations_per_cm": [3380], "bonded_neighbours_Å": {"Si85": "N99 1.70, N94 1.71, N79 1.72, C157 1.97", "C157": "F160 1.35, F158 1.37, F159 1.38, Si85 1.97"}, "bader_charges_e": {"Si85": 3.03, "C157": 1.24}, "gap_eV": {"r²SCAN+rVV10": 4.0, "HSE06-D3(BJ)": 4.5}, "band_edges_from_the_vacuum_eV": {"r²SCAN+rVV10": {"highest_filled": -4.63, "lowest_empty": -0.63}, "HSE06-D3(BJ)": {"highest_filled": -5.23, "lowest_empty": -0.74}}, "dipole_e_Å": 0.43}, {"state": "the first arriving gas", "is": "a molecule of HF", "lengths_Å": {"F161–H162": 0.92}, "stiff_vibrations_per_cm": [4055], "bonded_neighbours_Å": {"F161": "H162 0.92", "H162": "F161 0.92"}, "bader_charges_e": {"F161": -0.77, "H162": 0.77}, "homo_lumo_gap_eV": {"r²SCAN+rVV10": 9.72, "HSE06-D3(BJ)": 10.73}}, {"state": "the second arriving gas", "is": "a molecule of H₂O", "lengths_Å": {"O163–H164": 0.96}, "stiff_vibrations_per_cm": [1629, 3778, 3882], "bonded_neighbours_Å": {"O163": "H164 0.96, H165 0.96", "H164": "O163 0.96"}, "bader_charges_e": {"O163": -1.25, "H164": 0.62}, "homo_lumo_gap_eV": {"r²SCAN+rVV10": 7.19, "HSE06-D3(BJ)": 7.95}}, {"state": "the adsorbed complex", "is": "a minimum off the path, the lowest that was found before the step's heavy atoms react, which may lie at another site", "energy_eV": -1.48, "lengths_Å": {"O163–H162": 4.04, "F161–H162": 3.07, "O163–H164": 1.0, "H162–N150": 1.03, "F161–H153": 1.39}, "stiff_vibrations_per_cm": [1668, 3095, 3137, 3364, 3840], "bonded_neighbours_Å": {"N150": "H156 1.02, H162 1.03, H153 1.11, Si93 1.81", "H153": "N150 1.11", "F161": "none", "H162": "N150 1.03", "O163": "H165 0.96, H164 1.00", "H164": "O163 1.00"}, "bader_charges_e": {"N150": -1.62, "H153": 0.6, "F161": -0.81, "H162": 0.52, "O163": -1.34, "H164": 0.69, "sum over the atoms from the gas": -0.32}, "gap_eV": {"r²SCAN+rVV10": 4.27, "HSE06-D3(BJ)": 4.79}, "dipole_e_Å": 0.16, "other_bonds_since_the_reactants": "N150–H162 formed"}, {"state": "the path's start", "is": "a minimum", "energy_eV": -0.82, "lengths_Å": {"Si85–F161": 5.0, "O163–H162": 1.62, "C157–H164": 2.71, "F161–H162": 0.96, "O163–H164": 0.97, "Si85–C157": 1.97}}, {"state": "the saddle", "is": "a saddle", "energy_eV": 1.59, "lengths_Å": {"Si85–F161": 4.09, "O163–H162": 1.45, "C157–H164": 1.59, "F161–H162": 0.99, "O163–H164": 1.08, "Si85–C157": 3.46}, "angles_deg": {"H162–F161–Si85": 66, "C157–Si85–F161": 63, "F161–H162–O163": 174, "H164–O163–H162": 103, "O163–H164–C157": 159, "Si85–C157–H164": 65}, "stiff_vibrations_per_cm": [1660, 1801, 2682, 3443, 3796], "bonded_neighbours_Å": {"Si85": "N94 1.66, N99 1.66, N79 1.67", "C157": "F160 1.38, F159 1.38, F158 1.41", "F161": "H162 0.99", "H162": "F161 0.99", "O163": "H165 0.96, H164 1.08", "H164": "O163 1.08"}, "bader_charges_e": {"Si85": 2.92, "C157": 1.35, "F161": -0.82, "H162": 0.75, "O163": -1.29, "H164": 0.58}, "gap_eV": {"r²SCAN+rVV10": 2.69, "HSE06-D3(BJ)": 3.6}, "dipole_e_Å": -0.29}, {"state": "the path's end", "is": "a minimum", "energy_eV": -2.54, "lengths_Å": {"Si85–F161": 1.61, "O163–H162": 0.97, "C157–H164": 1.09, "F161–H162": 2.06, "O163–H164": 2.29, "Si85–C157": 4.35}, "stiff_vibrations_per_cm": [1373, 1401, 1675, 3135, 3297, 3540, 3738], "bonded_neighbours_Å": {"Si85": "F161 1.61, N99 1.70, N94 1.71, N79 1.71", "C157": "H164 1.09, F160 1.34, F158 1.34, F159 1.35", "F161": "Si85 1.61", "H162": "O163 0.97", "O163": "H162 0.97, H165 0.98", "H164": "C157 1.09"}, "bader_charges_e": {"Si85": 3.14, "C157": 1.8, "F161": -0.87, "H162": 0.67, "O163": -1.34, "H164": 0.21}, "gap_eV": {"r²SCAN+rVV10": 4.11, "HSE06-D3(BJ)": 4.61}, "dipole_e_Å": 0.12}, {"state": "the surface after the step", "is": "a minimum", "lengths_Å": {"Si85–F161": 1.61}, "stiff_vibrations_per_cm": [3372], "bonded_neighbours_Å": {"Si85": "F161 1.61, N99 1.70, N94 1.71, N79 1.72", "F161": "Si85 1.61"}, "bader_charges_e": {"Si85": 3.15, "F161": -0.87}, "gap_eV": {"r²SCAN+rVV10": 3.85, "HSE06-D3(BJ)": 4.3}, "band_edges_from_the_vacuum_eV": {"r²SCAN+rVV10": {"highest_filled": -4.42, "lowest_empty": -0.57}, "HSE06-D3(BJ)": {"highest_filled": -5.04, "lowest_empty": -0.74}}, "dipole_e_Å": 0.61}, {"state": "the first leaving gas", "is": "a molecule of CHF₃", "lengths_Å": {"C157–H164": 1.09}, "stiff_vibrations_per_cm": [1366, 1367, 3103], "bonded_neighbours_Å": {"C157": "H164 1.09, F160 1.34, F159 1.34, F158 1.34", "H164": "C157 1.09"}, "bader_charges_e": {"C157": 1.89, "H164": 0.11}, "homo_lumo_gap_eV": {"r²SCAN+rVV10": 9.82, "HSE06-D3(BJ)": 10.62}}, {"state": "the second leaving gas", "is": "a molecule of H₂O", "lengths_Å": {"O163–H162": 0.96}, "stiff_vibrations_per_cm": [1634, 3780, 3884], "bonded_neighbours_Å": {"H162": "O163 0.96", "O163": "H162 0.96, H165 0.96"}, "bader_charges_e": {"H162": 0.62, "O163": -1.23}, "homo_lumo_gap_eV": {"r²SCAN+rVV10": 7.19, "HSE06-D3(BJ)": 7.95}}]}, "structures": {"about": "Positions in Å of the reacting groups and the atoms that hold them, with the vacuum along +z. The minima and saddles are r²SCAN+rVV10's. The slab is periodic in its plane, so two bonded atoms may be printed a cell apart.", "the path's start": "N79 1.96 1.37 11.54; Si85 1.54 2.24 12.96; N94 2.20 3.80 13.14; N99 -0.16 2.41 12.95; C157 1.91 1.41 14.71; F158 3.11 0.81 14.94; F159 1.85 2.41 15.65; F160 0.96 0.51 15.13; F161 0.29 4.21 17.38; H162 -0.03 3.31 17.34; O163 -0.53 1.78 17.30; H164 0.02 1.32 16.65; H165 -0.34 1.35 18.14", "the saddle": "N79 1.99 1.40 11.51; Si85 1.50 2.39 12.77; N94 2.20 3.82 13.22; N99 -0.14 2.36 12.96; C157 2.92 1.08 15.64; F158 3.84 0.26 14.95; F159 3.63 2.26 15.79; F160 2.95 0.53 16.91; F161 -0.43 3.12 16.29; H162 -0.12 2.18 16.19; O163 0.31 0.84 15.89; H164 1.33 0.98 15.56; H165 0.40 0.36 16.72", "the path's end": "N79 1.96 1.38 11.53; Si85 1.54 2.25 12.94; N94 2.19 3.81 13.16; N99 -0.15 2.42 12.96; C157 3.18 1.06 16.80; F158 3.63 -0.01 16.13; F159 3.83 2.15 16.32; F160 3.53 0.93 18.09; F161 2.04 1.40 14.23; H162 0.73 0.14 15.19; O163 0.18 0.12 15.99; H164 2.10 1.16 16.68; H165 -0.71 0.29 15.64"}, "notes_on_the_results": {"doubts": ["The path's start lies 0.66 eV above the adsorbed complex. No path up to it was converged, so a higher saddle may lie there."]}, "run_times": ["relaxations with the learned potential PET-MAD and D3(BJ) (160 atoms): 101 s on 8 vCPUs (AMD EPYC).", "search for the step's paths with the learned potential PET-MAD and D3(BJ) (165 atoms): 20,543 s on 16 vCPUs (AMD EPYC).", "starts for a second search with the learned potential PET-MAD and D3(BJ), 2 runs (165 atoms): 518 to 730 s each on 8 vCPUs (AMD EPYC, Intel Xeon).", "searches for saddles and their ends with a learned potential, and not DFT, 2 runs (165 atoms): 549 to 606 s each on one shared H100.", "search for the lowest product with the learned potential PET-MAD and D3(BJ), 2 runs (162 to 165 atoms): 464 to 485 s each on 16 vCPUs (AMD EPYC).", "first guesses at the step's saddles with the learned potential PET-MAD and D3(BJ) (162 atoms): 612 s on 16 vCPUs (AMD EPYC).", "relaxations with a learned potential, and not DFT (157 atoms): 30 s on one shared H100.", "checks of the proposed structures with the learned potential PET-MAD and D3(BJ) (162 atoms): 71 s on 8 vCPUs (AMD EPYC).", "search for the step's paths with the learned potential PET-MAD and D3(BJ) (165 atoms): 10,988 s on 32 vCPUs (Intel Xeon).", "search for adsorbed complexes with the learned potential PET-MAD and D3(BJ), 3 runs (165 atoms): 893 to 1,123 s each on 16 vCPUs (AMD EPYC).", "single points of a molecule or a capped cluster in HSE06-D3(BJ), ωB97M-V, r²SCAN+rVV10, in a triple-zeta basis, in PySCF, 6 runs (2 to 21 atoms): 7 to 160 s each on 8 vCPUs (AMD EPYC, Intel Xeon).", "single points of a molecule or a capped cluster in HSE06-D3(BJ), ωB97M-V, r²SCAN+rVV10, in a triple-zeta basis, in PySCF, 3 runs (26 atoms): 147 to 219 s each on 16 vCPUs (Intel Xeon)."]}